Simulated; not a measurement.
{"formula": "Sc3Ni2Ge4", "space_group": "C2/m", "property": "Bader charges", "method": {"name": "r²SCAN, with Bader's analysis of the density", "program": "our DFT code", "known_error": "In our tests on over 100 crystals, our DFT code's and VASP's mean charges of an element differed by 0.01 e in the median, and by about 0.3 e at most, in perchlorates, where our DFT code's match a calculation with all the electrons."}, "notes": ["Sites are numbered by element in the order of the structure's list, and are given only where an element's atoms differ by 0.05 e or more.", "A Bader charge is not an oxidation state: in a salt it's usually smaller, and in an alloy it also counts how the atoms share the space.", "Our own script averages the atoms' charges, and gives any maximum of the density on a bond between two like atoms of a non-metal or metalloid to those atoms.", "Electrons between the atoms, as in an electride, count as an atom's unless the density has a maximum there."], "values": {"mean_charges_e": {"Sc": 1.54, "Ni": -0.48, "Ge": -0.92}, "charges_of_unlike_sites_e": {"Ge1": -0.84, "Ge2": -0.99}, "mean_basin_volumes_Å3": {"Sc": 11.4, "Ni": 14.1, "Ge": 21.6}}, "structure": {"cell": {"a": 10.229, "b": 3.968, "c": 7.672, "beta": 107.5}, "sites": [["Sc", "2a", 0, 0, 0], ["Sc", "4i", 0.3738, 0, 0.3088], ["Ni", "4i", 0.3038, 0, 0.6243], ["Ge", "4i", 0.081, 0, 0.3935], ["Ge", "4i", 0.2953, 0, 0.9261]], "relaxed_in": "r²SCAN", "starting_structure": "a calculated one from the Alexandria database"}, "ground_state": {"method": "r²SCAN", "program": "our DFT code", "energy_above_hull_meV_per_atom": 0, "magnetic_order": "none"}, "run_times": {"this_property": ["Our DFT code, r²SCAN single point with Bader charges (9 atoms, 750 k-points): 17 s on 16 vCPUs (AMD EPYC)."]}}